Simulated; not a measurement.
{"formula": "TlTeS3", "space_group": "C2/m", "property": "effective masses", "method": {"name": "r²SCAN+rVV10 without spin–orbit coupling or phonons, as the bare bands' conductivity masses, averaged over each edge's carriers at 300 K", "program": "The DFT code and BoltzTraP2 26.3.1", "known_error": "In our tests against HSE06 with spin–orbit coupling, r²SCAN's mean masses were 8% off for the electrons of 12 semiconductors and 13% off for the holes of nine, which were mostly too light."}, "notes": ["A carrier's mass is the harmonic mean over directions.", "The distance to the next band is the least at one k-point, among the states within 0.1 eV of the edge.", "Spin–orbit coupling on its heavy atoms can change the masses markedly.", "Coordinates of k are in the reciprocal axes of the conventional cell.", "The remaining notes are on the crystal's structure and ground state.", "Without spin–orbit coupling, a narrow gap in r²SCAN+rVV10 of a compound of Sb, Te, Hg or Tl can be too wide as well as too narrow."], "structure": {"cell": {"a": 13.231, "b": 3.862, "c": 10.099, "beta": 96.53}, "sites": [["Tl", "4i", 0.1332, 0, 0.4196], ["Te", "4i", 0.3584, 0, 0.1472], ["S", "4i", -0.0036, 0, 0.8981], ["S", "4i", 0.266, 0, 0.8136], ["S", "4i", 0.4432, 0, 0.3664]], "relaxed_in": "r²SCAN+rVV10", "starting_structure": "a calculated one from the Alexandria database"}, "values": {"electron_mass_mₑ": 0.44, "electron_masses_by_direction_mₑ": {"along b": 0.23, "at 2° from the normal to the bc plane": 0.5, "at 2° from c": 2.4}, "electron_density_of_states_mass_mₑ": 0.77, "effective_density_of_conduction_states_at_300_K_per_cm3": 1.7e+19, "conduction_bottom_at": "near k = (0.92, 0, −0.17)", "distance_to_the_next_conduction_band_eV": 0.2, "hole_mass_mₑ": 0.43, "hole_masses_by_direction_mₑ": {"along [101]": 0.22, "at 14° from [10−1]": 0.64, "along b": 1.3}, "hole_density_of_states_mass_mₑ": 0.52, "effective_density_of_valence_states_at_300_K_per_cm3": 9.3e+18, "valence_top_at": "zone-boundary point k = (0, 0, 0.5)", "distance_to_the_next_valence_band_eV": 0.56}, "ground_state": {"method": "r²SCAN+rVV10", "program": "dft", "energy_above_hull_meV_per_atom": 46, "magnetic_order": "none"}, "run_times": {"this_property": ["r²SCAN+rVV10 single point with band energies, 6 runs (10 atoms, 96 k-points): from 8 s (bands at 60 k-points) to 22 s (bands at 320 k-points) on 16 vCPUs (Intel Xeon), summing to 83 s.", "r²SCAN+rVV10 single point with band energies (10 atoms, 96 k-points, bands at 1 k-point): 23 s on 4 vCPUs (Intel Xeon).", "BoltzTraP2, band interpolation and Boltzmann transport (10 atoms, 4 bands, 613 irreducible k-points): 28 s on 4 vCPUs (Intel Xeon).", "Together these used 26 vCPU-minutes."]}}